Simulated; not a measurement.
{"formula": "LiCaSb", "space_group": "Pnma", "property": "band gap under pressure", "method": {"name": "r²SCAN, from cells of slightly less and more volume with the shape and atoms relaxed, at 0 K", "program": "dft", "known_error": "In our tests of r²SCAN on nine mostly stiff crystals without moments, the gap's dE/d ln V was on average 1.0 eV from the measured one and its dE/dP 7 meV per GPa, though a soft crystal's error per GPa can be many times that."}, "notes": ["The slopes leave out spin–orbit coupling, which can change them.", "The remaining notes are on the crystal's structure and ground state.", "With spin–orbit coupling a gap in r²SCAN is usually too narrow, so it needn't be nearer the real one than the gap without."], "caution": "The crystal's structure or ground state is in some doubt; see the notes after the results.", "structure": {"cell": {"a": 7.657, "b": 4.626, "c": 8.321}, "sites": [["Li", "4c", 0.1507, 0.25, 0.0721], ["Ca", "4c", 0.0106, 0.25, 0.7023], ["Sb", "4c", 0.2685, 0.25, 0.4002]], "relaxed_in": "r²SCAN", "starting_structure": "a calculated one from the Materials Project"}, "values": {"gap_slope_with_pressure_meV_per_GPa": -92.2, "gap_slope_with_log_volume_eV": 3.39, "least_direct_gap_slope_with_log_volume_eV": 3.39, "hydrostatic_bulk_modulus_GPa": 36.7}, "ground_state": {"method": "r²SCAN", "program": "dft", "energy_above_hull_meV_per_atom": 0, "band_gap_eV": 1.01, "band_gap_with_spin_orbit_eV": 0.87, "magnetic_order": "none"}, "notes_on_the_results": {"notes": ["With 2% less and more volume (steps of 0.02 in ln V), and the shape and atoms relaxed, the pressure changes by +0.77 and −0.70 GPa, which is a bulk modulus of 36.7 GPa. Each 1% of volume changes a by 0.32%, b by 0.14% and c by 0.53%.", "The r²SCAN gap changes by −68 meV when squeezed and by +67 meV when stretched, so dE/d ln V is 3.39 eV and dE/dP is −92.2 meV per GPa.", "The gap stays direct, so the least direct gap has nearly the same slope.", "The remaining notes are on the crystal's structure and ground state.", "Without spin–orbit coupling, a narrow gap in r²SCAN of a compound of Sb, Te, Hg or Tl can be too wide as well as too narrow."]}, "run_times": {"this_property": ["r²SCAN relaxation in a fixed cell, 6 runs (12 atoms, 144 k-points): from 9 s (1 step) to 14 s (4 steps) on 16 vCPUs (AMD EPYC), summing to 70 s.", "r²SCAN single point with band energies, 3 runs (12 atoms, bands at 39 k-points): from 16 s (45 k-points) to 17 s (90 k-points) on 4 vCPUs (AMD EPYC), summing to 49 s.", "Together these used 22 vCPU-minutes."]}}